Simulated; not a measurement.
{"formula": "RbK4Br5", "space_group": "I4/mmm", "property": "band gap", "method": {"name": "HSE06, without phonons or spin–orbit coupling, but for the values that name the coupling", "program": "dft"}, "notes": ["The change that spin–orbit coupling makes to the gap is from HSE06 made self-consistent with it."], "values": {"band_gap_eV": 5.63, "gap_type": "direct", "valence_top_at": "Γ", "conduction_bottom_at": "Γ", "least_direct_gap_eV": 5.63, "band_gap_with_spin_orbit_eV": 5.46, "least_direct_gap_with_spin_orbit_eV": 5.46}, "structure": {"cell": {"a": 4.676, "c": 33.008}, "sites": [["Rb", "2a", 0, 0, 0], ["K", "4e", 0, 0, 0.2009], ["K", "4e", 0, 0, 0.3989], ["Br", "2b", 0, 0, 0.5], ["Br", "4e", 0, 0, 0.1024], ["Br", "4e", 0, 0, 0.2998]], "relaxed_in": "r²SCAN+rVV10", "starting_structure": "a calculated one from the Alexandria database"}, "ground_state": {"method": "r²SCAN+rVV10", "program": "dft", "energy_above_hull_meV_per_atom": 5, "band_gap_eV": 4.99, "magnetic_order": "none"}, "notes_on_the_results": {"on_the_method": {"known_error": "In our tests on ten ionic halides to which it gave 4 to 6 eV, HSE06 was 1.1 to 2.6 eV narrower than the measured band gap."}}, "run_times": {"this_property": ["HSE06 single point with band energies (10 atoms, 25 k-points, bands at 4 k-points): 13 s on 16 vCPUs (Intel Xeon).", "r²SCAN+SOC single point with band energies (10 atoms, 25 k-points, with a search for the band edges over many further k-points): 11 s on 16 vCPUs (Intel Xeon).", "HSE06+SOC single point (10 atoms, 25 k-points): 52 s on 16 vCPUs (Intel Xeon).", "r²SCAN single point, 2 runs (10 atoms): 6 s (25 k-points) and 8 s (128 k-points) on 4 vCPUs (Intel Xeon).", "r²SCAN single point with band energies, 2 runs (10 atoms, 25 k-points): 7 s (bands at 3 k-points) and 13 s (bands at 49 k-points) on 4 vCPUs (Intel Xeon).", "Together these used 23 vCPU-minutes."]}}